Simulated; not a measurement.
{"formula": "Mg2AuZn", "space_group": "Fm-3m", "property": "optical response and colour of a metal", "method": {"name": "r²SCAN", "program": "dft", "known_error": "In our tests on 21 metals, its reflectance near 633 nm missed the measured one by 4 percentage points in the median, but by 19 to 28 in copper, TiN and AuAl₂, and in an earlier test by 38 in VN."}, "notes": ["The spectrum is that of independent particles, without local fields or spin–orbit coupling. The free electrons' damping isn't calculated, but taken as 0.1 eV. The transitions between bands are smeared by 0.1 eV, and their lifetimes, which would smooth peaks and dips, are left out.", "A reflectance is a flat surface's at normal incidence, and the colour is that of its mirror reflection in daylight. They and ε are means over polarisations. The film is free-standing and has that mean ε, and the sunlight is AM1.5G. The sphere is far smaller than the wavelength, and a value for a range is a mean over photon energy.", "r²SCAN puts the filled d bands of Au too high, so any transitions from them begin too low, in a true metal by some tenths of an eV.", "The lowest plasmon is taken as the first energy at which ε₁ rises through zero with an ε₂ under 2, or under 5 if that zero is sharp. The strongest peak of energy loss can lie far higher. Over 8 eV ε₁ often grazes zero, so the plasmon can be many eV wide, and another zero could have counted. Its energy hasn't been tested against measurement."], "caution": "The crystal's structure or ground state is in some doubt; see the notes after the results.", "values": {"unscreened_plasma_energy_of_free_electrons_eV": 8.72, "lowest_plasmon_eV": 11.42, "interband_onset_eV": null, "reflectance_percent": {"450 nm": 90, "550 nm": 90, "633 nm": 89, "650 nm": 89}, "permittivity_at_633_nm": {"ε1": -34, "ε2": 13}, "interband_ε2": {"0.5 eV": 12, "0.75 eV": 20, "1 eV": 27, "1.25 eV": 56, "1.5 eV": 48, "2 eV": 11, "3 eV": 2.2, "5 eV": 3.4}, "plasmonic_quality_−ε1/ε2_at_633_nm": 2.6, "colour_CIELAB": {"L*": 96, "a*": 0, "b*": 0, "C*": 0}, "sunlight_absorbed_by_an_opaque_piece_percent": 14, "daylight_through_a_10_nm_film_percent": 22, "absorption_of_a_small_sphere_in_water_um2_per_um3": {"400 to 700 nm": 5.7, "700 to 1350 nm": 1.8}, "mean_interband_ε2_from_800_to_2500_nm": 34}, "structure": {"cell": {"a": 6.515}, "sites": [["Mg", "8c", 0.25, 0.25, 0.25], ["Au", "4a", 0, 0, 0], ["Zn", "4b", 0.5, 0.5, 0.5]], "relaxed_in": "r²SCAN", "starting_structure": "a calculated one from the Alexandria database"}, "ground_state": {"method": "r²SCAN", "program": "dft", "energy_above_hull_meV_per_atom": 46, "magnetic_order": "none"}, "notes_on_the_results": {"notes": ["With the transitions between bands, the lowest plasmon lies at 11.42 eV, where the mean ε₁ rises through zero and ε₂, with the free electrons' part, is 1.1.", "Up to 8 eV, the mean ε₂ of the transitions between bands has local peaks of 59 at 1.4 eV, 4.4 at 3.6 eV and 3.4 at 4.9 eV. It is already over 1 at 0.3 eV, the lowest energy that is looked at, so no onset is given. A clear window, in which it stays under 1 just above the plasmon, is looked for only where the plasmon lies under 5 eV.", "Between 0.5 and 5 eV, a small sphere of it in water absorbs with its most prominent peak at 4.29 eV, where its cross-section for each volume is 196 μm² per μm³ and ε is −3.6 + 2.3i. The sphere's plasmon needs ε₁ near −3.5 and a small ε₂.", "The remaining notes are on the crystal's structure and ground state.", "Another structure of this formula, one built by analogy with a form of Mg₂CuZn, in space group Cmcm, lies 41 meV per atom below the crystal."]}, "run_times": {"this_property": ["r²SCAN single point with independent-particle optics (4 atoms, 1,024 k-points, 49 bands, k·p interpolation between the k-points): 23 s on 4 vCPUs (Intel Xeon)."]}}